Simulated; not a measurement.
{"formula": "Ta3VFe2", "space_group": "P4/mmm", "property": "optical response and colour of a metal", "method": {"name": "r²SCAN", "program": "dft", "known_error": "In our tests on 21 metals, its reflectance near 633 nm missed the measured one by 4 percentage points in the median, but by 19 to 28 in copper, TiN and AuAl₂, and in an earlier test by 38 in VN."}, "notes": ["The spectrum is that of independent particles, without local fields or spin–orbit coupling. The free electrons' damping isn't calculated, but taken as 0.1 eV. The transitions between bands are smeared by 0.1 eV, and their lifetimes, which would smooth peaks and dips, are left out.", "A reflectance is a flat surface's at normal incidence, and the colour is that of its mirror reflection in daylight. They and ε are means over polarisations. The film is free-standing and has that mean ε, and the sunlight is AM1.5G. The sphere is far smaller than the wavelength, and a value for a range is a mean over photon energy.", "These are the figures of the magnetic order that is given, and can change much with that order. The plasma energy and colour can be far off if the moments are false.", "The lowest plasmon is taken as the first energy at which ε₁ rises through zero with an ε₂ under 2, or under 5 if that zero is sharp. The strongest peak of energy loss can lie far higher. Over 8 eV ε₁ often grazes zero, so the plasmon can be many eV wide, and another zero could have counted. Its energy hasn't been tested against measurement.", "The remaining notes are on the crystal's structure and ground state.", "r²SCAN puts the magnetic metals Cr, Fe and Co too low in energy beside many of their compounds, so one that has been made can seem unstable, most of all where that element is among its competing phases.", "r²SCAN can give a metal moments that are too large, or that the real one lacks, and can choose the wrong order."], "values": {"unscreened_plasma_energy_of_free_electrons_eV": 3.27, "least_unscreened_plasma_energy_over_polarisations_eV": 2.05, "polarisation_of_plasmon_and_onset": "across c", "lowest_plasmon_eV": 21.28, "interband_onset_eV": null, "reflectance_percent": {"450 nm": 52, "550 nm": 58, "633 nm": 60, "650 nm": 60}, "permittivity_at_633_nm": {"ε1": 2.4, "ε2": 32}, "interband_ε2": {"0.5 eV": 71, "0.75 eV": 64, "1 eV": 49, "1.25 eV": 35, "1.5 eV": 33, "2 eV": 32, "3 eV": 22, "5 eV": 15}, "colour_CIELAB": {"L*": 81, "a*": 0, "b*": 5, "C*": 5}, "sunlight_absorbed_by_an_opaque_piece_percent": 40, "daylight_through_a_10_nm_film_percent": 16, "width_of_hyperbolic_range_eV": 0.0, "absorption_of_a_small_sphere_in_water_um2_per_um3": {"400 to 700 nm": 11, "700 to 1350 nm": 3.8}, "mean_interband_ε2_from_800_to_2500_nm": 49}, "structure": {"cell": {"a": 3.082, "c": 9.347}, "sites": [["Ta", "1a", 0, 0, 0], ["Ta", "2g", 0, 0, 0.3261], ["V", "1d", 0.5, 0.5, 0.5], ["Fe", "2h", 0.5, 0.5, 0.1586]], "relaxed_in": "r²SCAN", "starting_structure": "a calculated one from the Alexandria database"}, "ground_state": {"method": "r²SCAN", "program": "dft", "energy_above_hull_meV_per_atom": 60, "magnetic_order": "antiferromagnetic"}, "notes_on_the_results": {"notes": ["The free electrons' plasma energy is 3.27 eV (3.7 across c and 2.1 along c). The plasmon is given for light polarised across c, where the crystal conducts best. That polarisation's ε₁ first rises through zero at 0.56 eV, but with an ε₂ of 74 that is too damped to count as a plasmon. The lowest zero that is sharp, or has little loss, is the plasmon at 21.28 eV.", "For light polarised across c, the ε₂ of the transitions between bands is already over 1 at 0.3 eV, the lowest energy that is looked at, so no onset is given. A clear window, in which it stays under 1 just above the plasmon, is looked for only where the plasmon lies under 5 eV.", "At 633 nm, depending on the polarisation, it reflects 61% across c and 58% along c, a contrast of 4 points by the unrounded values.", "The absorption of a small sphere of it in water has no strong, clear peak between 0.5 and 5 eV, but rises to 37 μm² per μm³ by 5 eV. The sphere's plasmon needs ε₁ near −3.5 and a small ε₂.", "From 3.11 eV to 3.76 eV, ε₁ is negative for one polarisation and positive for another, and that is the widest of several such stretches. But to count as hyperbolic it has to be larger in size than ε₂ in both, and no such range is 0.05 eV wide. Within that stretch it comes nearest at 3.36 eV, where ε is 1.5 + 18i across c and −1.5 + 18i along c."]}, "run_times": {"this_property": ["r²SCAN single point with independent-particle optics (12 atoms, 512 k-points, 128-point k-mesh for the optics, 201 bands, k·p interpolation between the k-points, spin-polarised): 83 s on 16 vCPUs (AMD EPYC)."]}}